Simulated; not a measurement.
{"material": "amorphous Nd₂O₃ on Si", "family": "amorphous insulators on silicon, germanium and other cubic channels", "design": {"channel": "Si", "host": "Nd", "guest": null, "share": 0.5, "nitrogen": 0}, "what": "one periodic stack of amorphous Nd₂O₃ and Si(001), with two interfaces", "formula": "Nd42O79Si88", "method": "A stack is periodic, with two abrupt interfaces on Si(001), and has no native oxide, interlayer, hydrogen or fixed charge. The insulator has just enough extra anions to take the electrons of the faces' cut bonds. The insulator was melted and quenched between the faces by the learned potential PET-MAD, with every mass set to 25 u, under restraints that keep the channel whole, its back bonds free of anions, the anions apart and the film unpolarised. Then r²SCAN relaxed it for up to about eight steps at one k-point, with the channel's inner planes held, and lined up the two sides by the potentials at their atoms. The insulator's edges are medians over 6 cells of the glass alone, which PET-MAD quenched and r²SCAN relaxed. They are from PBE0 with 1/ε∞ of exact exchange, in one snapshot of PET-MAD's zero-point and 300 K vibrations. The channel's edges are HSE06's at r²SCAN's lattice, with the valence edge raised as spin–orbit coupling raises r²SCAN's. The code is our DFT code, but for the channel's lattice and spin–orbit shift and the glass's ε∞, which are VASP's.", "check_against_measurements": {"summary": "This method failed its check, against internal photoemission from one group on 12 channels and photoemission from seven groups on silicon. Between channels, a change in the insulator's conduction edge over the channel's valence edge was 0.68 eV off (root mean square), where 0.5 was allowed and predicting no change gives 0.70. A change of insulator was 0.69 eV off for electrons, against 0.64, and 0.87 for holes, against 0.92. Without silica, both were about twice as far off as predicting no change. Against internal photoemission, the conduction edges of insulators other than silica lay 0.5 eV too low on silicon, on average, and 0.5 eV too high on germanium. Barriers for holes were 0.7 eV too high on average, and Al₂O₃'s and HfO₂'s on silicon 0.9 to 2.3 eV too high. Nine of the alloy channels weren't compared, SiGe among them. The channel's gap, which the barrier for electrons subtracts, is unchecked, as are the density, the permittivity and the bonds.", "properties": {}}, "known_limit": "Where our DFT code holds a lanthanide's 4f shell in the core, it uses pslibrary's PAW files with an added f projector. That projector was set by agreement with VASP, so a repeat in VASP isn't wholly independent.", "caveats": ["The potential feels no long-range field, and it sets where the ions near the interface end up, and so the interface's dipole. Melting eight pairs again in r²SCAN moved their mean barriers by up to 0.7 eV, and the standard errors leave that out.", "A stack has a gap if r²SCAN gives it over 0.3 eV at its one k-point. The others are averaged in, and the mean is unsound if they are the majority.", "The learned potential treated Nd as La. DFT has Nd with its 4f shell in the core, so the edges leave out any 4f levels.", "By our own rule, a cell is partly crystallised if its cations' strongest Bragg peak is over half a perfect crystal's. Glassy ones have 0.15 to 0.4 of it, and some lie between.", "The hybrid's gaps of these glasses can miss those of real films by about 2 eV either way. Silica's is 9.9 eV against a measured 8.9 (Afanas'ev and Stesmans, 2000)."], "this_stack": {"electron_barrier_ev": 1.419, "hole_barrier_ev": 2.416, "r2scan_gap_at_one_k_point_ev": 1.149}, "mean_of_all_stacks": {"electron_barrier_ev": 1.434, "hole_barrier_ev": 2.401, "percent_with_a_gap": 100.0}, "partly_crystallised": false, "strongest_bragg_peak_of_the_cations": 0.254, "mean_atom_of_the_channel_faces": {"bonds_to_insulator_anions": 2.0, "bonds_to_insulator_cations": 0.0, "bonds_along_the_face": 0.0, "share_with_under_four_bonds": 0.0}, "largest_force_left_ev_angstrom": 0.19, "quench_ps": 14.1, "structure_from_learned_potential": {"lattice_angstrom": [[10.88, 0.0, 0.0], [0.0, 10.88, 0.0], [0.0, 0.0, 32.955]], "sites_fractional": [["Si", 0.98, 0.9738, 0.4127], ["Si", 0.2663, 0.284, 0.4151], ["Si", 0.0115, 0.5245, 0.4107], ["Si", 0.2245, 0.732, 0.4127], ["Si", 0.5237, 0.0152, 0.4126], ["Si", 0.7272, 0.232, 0.4161], ["Si", 0.4874, 0.4805, 0.4138], ["Si", 0.7675, 0.7718, 0.4159], ["Si", 0.1232, 0.3799, 0.3719], ["Si", 0.3712, 0.1271, 0.3749], ["Si", 0.1193, 0.87, 0.3702], ["Si", 0.3763, 0.6263, 0.3738], ["Si", 0.6257, 0.3723, 0.3722], ["Si", 0.8734, 0.125, 0.375], ["Si", 0.6304, 0.8766, 0.3716], ["Si", 0.8706, 0.6327, 0.3717], ["Si", 0.999, 0.2487, 0.332], ["Si", 0.2493, 0.0003, 0.3317], ["Si", 0.9972, 0.7481, 0.3286], ["Si", 0.2519, 0.5019, 0.3306], ["Si", 0.4978, 0.2487, 0.331], ["Si", 0.7526, 0.0029, 0.3304], ["Si", 0.5011, 0.7507, 0.3315], ["Si", 0.7494, 0.5004, 0.3312], ["Si", 0.125, 0.125, 0.2889], ["Si", 0.375, 0.375, 0.2889], ["Si", 0.125, 0.625, 0.2889], ["Si", 0.375, 0.875, 0.2889], ["Si", 0.625, 0.125, 0.2889], ["Si", 0.875, 0.375, 0.2889], ["Si", 0.625, 0.625, 0.2889], ["Si", 0.875, 0.875, 0.2889], ["Si", 0.0, 0.0, 0.2476], ["Si", 0.25, 0.25, 0.2476], ["Si", 0.0, 0.5, 0.2476], ["Si", 0.25, 0.75, 0.2476], ["Si", 0.5, 0.0, 0.2476], ["Si", 0.75, 0.25, 0.2476], ["Si", 0.5, 0.5, 0.2476], ["Si", 0.75, 0.75, 0.2476], ["Si", 0.125, 0.375, 0.2063], ["Si", 0.375, 0.125, 0.2063], ["Si", 0.125, 0.875, 0.2063], ["Si", 0.375, 0.625, 0.2063], ["Si", 0.625, 0.375, 0.2063], ["Si", 0.875, 0.125, 0.2063], ["Si", 0.625, 0.875, 0.2063], ["Si", 0.875, 0.625, 0.2063], ["Si", 0.0, 0.25, 0.1651], ["Si", 0.25, 0.0, 0.1651], ["Si", 0.0, 0.75, 0.1651], ["Si", 0.25, 0.5, 0.1651], ["Si", 0.5, 0.25, 0.1651], ["Si", 0.75, 0.0, 0.1651], ["Si", 0.5, 0.75, 0.1651], ["Si", 0.75, 0.5, 0.1651], ["Si", 0.125, 0.125, 0.1238], ["Si", 0.375, 0.375, 0.1238], ["Si", 0.125, 0.625, 0.1238], ["Si", 0.375, 0.875, 0.1238], ["Si", 0.625, 0.125, 0.1238], ["Si", 0.875, 0.375, 0.1238], ["Si", 0.625, 0.625, 0.1238], ["Si", 0.875, 0.875, 0.1238], ["Si", 0.0011, 0.0002, 0.0833], ["Si", 0.2472, 0.252, 0.0828], ["Si", 0.9993, 0.5002, 0.0811], ["Si", 0.2488, 0.751, 0.0819], ["Si", 0.4984, 0.001, 0.0813], ["Si", 0.7504, 0.2507, 0.0812], ["Si", 0.503, 0.4972, 0.0838], ["Si", 0.7486, 0.7509, 0.083], ["Si", 0.1257, 0.3752, 0.0395], ["Si", 0.3685, 0.1266, 0.0407], ["Si", 0.1218, 0.8763, 0.0404], ["Si", 0.3759, 0.619, 0.0439], ["Si", 0.626, 0.3784, 0.0398], ["Si", 0.8839, 0.1288, 0.0414], ["Si", 0.626, 0.8751, 0.0405], ["Si", 0.8698, 0.6258, 0.0409], ["Si", 0.0175, 0.2396, 0.9967], ["Si", 0.2183, 0.0264, 0.9993], ["Si", 0.9782, 0.7651, 0.0005], ["Si", 0.2762, 0.4775, 0.0007], ["Si", 0.4791, 0.2701, 0.0014], ["Si", 0.7832, 0.9794, 0.0033], ["Si", 0.511, 0.7263, 0.0028], ["Si", 0.7244, 0.5296, 0.998], ["Nd", 0.5215, 0.9892, 0.9463], ["Nd", 0.0063, 0.3346, 0.6044], ["O", 0.8122, 0.2529, 0.6325], ["O", 0.3307, 0.5815, 0.5145], ["Nd", 0.9524, 0.0559, 0.8139], ["Nd", 0.37, 0.8273, 0.6771], ["O", 0.1573, 0.568, 0.8777], ["O", 0.7042, 0.7112, 0.4552], ["O", 0.4343, 0.781, 0.965], ["Nd", 0.8043, 0.0318, 0.6007], ["O", 0.2448, 0.8404, 0.874], ["Nd", 0.7416, 0.2632, 0.9286], ["O", 0.9549, 0.2696, 0.7787], ["O", 0.7748, 0.4907, 0.9535], ["O", 0.189, 0.9665, 0.5336], ["O", 0.9074, 0.8812, 0.6605], ["O", 0.4689, 0.5075, 0.6], ["O", 0.2345, 0.5347, 0.9574], ["Nd", 0.6346, 0.135, 0.5098], ["O", 0.3784, 0.3815, 0.4277], ["Nd", 0.0968, 0.9399, 0.624], ["O", 0.061, 0.3415, 0.6803], ["O", 0.6099, 0.1433, 0.5848], ["O", 0.2693, 0.2717, 0.8738], ["O", 0.9489, 0.865, 0.5798], ["O", 0.0531, 0.0154, 0.4532], ["O", 0.6815, 0.5683, 0.8199], ["O", 0.2851, 0.209, 0.748], ["O", 0.7245, 0.5877, 0.6312], ["Nd", 0.2928, 0.9871, 0.7674], ["O", 0.1257, 0.6206, 0.4268], ["O", 0.9817, 0.0303, 0.8835], ["O", 0.8545, 0.6808, 0.8806], ["O", 0.8469, 0.3901, 0.8757], ["Nd", 0.4815, 0.5731, 0.7918], ["O", 0.864, 0.4317, 0.5602], ["O", 0.4677, 0.0307, 0.805], ["O", 0.6835, 0.7902, 0.7521], ["O", 0.9175, 0.6669, 0.7275], ["Nd", 0.5071, 0.1987, 0.8545], ["O", 0.05, 0.564, 0.6238], ["O", 0.4551, 0.9967, 0.717], ["Nd", 0.4882, 0.4927, 0.6721], ["O", 0.5669, 0.3845, 0.8947], ["O", 0.9537, 0.4791, 0.4535], ["Nd", 0.2345, 0.7493, 0.935], ["O", 0.2871, 0.5608, 0.6695], ["O", 0.6746, 0.1534, 0.7114], ["O", 0.8076, 0.0289, 0.5308], ["O", 0.2057, 0.8137, 0.7186], ["Nd", 0.1173, 0.5293, 0.5011], ["Nd", 0.6528, 0.9966, 0.764], ["Nd", 0.7918, 0.3752, 0.8095], ["O", 0.2228, 0.2503, 0.4607], ["O", 0.2741, 0.7974, 0.4535], ["Nd", 0.4756, 0.7328, 0.482], ["O", 0.7553, 0.2834, 0.4608], ["O", 0.6592, 0.2229, 0.8007], ["O", 0.5388, 0.2053, 0.9624], ["O", 0.5624, 0.4581, 0.7391], ["Nd", 0.0049, 0.874, 0.7239], ["O", 0.2654, 0.9675, 0.9569], ["O", 0.1206, 0.1334, 0.9832], ["Nd", 0.1724, 0.6966, 0.8188], ["O", 0.0276, 0.1201, 0.608], ["O", 0.6145, 0.6287, 0.9845], ["Nd", 0.7404, 0.7427, 0.6837], ["Nd", 0.2668, 0.0353, 0.4724], ["O", 0.3605, 0.7706, 0.7947], ["O", 0.6009, 0.3506, 0.5255], ["O", 0.1803, 0.4091, 0.5577], ["O", 0.6125, 0.8273, 0.9032], ["O", 0.4953, 0.8438, 0.5391], ["Nd", 0.1927, 0.071, 0.8902], ["Nd", 0.889, 0.6474, 0.5849], ["O", 0.4478, 0.6222, 0.8661], ["Nd", 0.7473, 0.4972, 0.4899], ["Nd", 0.8258, 0.7263, 0.7998], ["Nd", 0.6758, 0.3829, 0.5914], ["O", 0.6682, 0.1106, 0.8894], ["O", 0.3155, 0.7917, 0.6081], ["Nd", 0.8976, 0.1957, 0.7066], ["O", 0.7374, 0.0373, 0.9608], ["O", 0.5298, 0.6984, 0.6751], ["Nd", 0.4583, 0.8536, 0.8525], ["O", 0.9981, 0.6769, 0.5227], ["O", 0.7739, 0.9159, 0.8263], ["Nd", 0.8112, 0.9076, 0.8984], ["O", 0.0869, 0.0637, 0.6967], ["O", 0.6403, 0.8985, 0.6313], ["O", 0.6884, 0.6222, 0.5445], ["O", 0.1687, 0.5222, 0.7726], ["Nd", 0.6555, 0.5908, 0.893], ["O", 0.3252, 0.0424, 0.6376], ["O", 0.0313, 0.7074, 0.9587], ["Nd", 0.394, 0.3735, 0.5114], ["Nd", 0.5634, 0.714, 0.5925], ["Nd", 0.5016, 0.2602, 0.7492], ["Nd", 0.2327, 0.2041, 0.679], ["Nd", 0.0964, 0.5484, 0.7028], ["O", 0.9589, 0.3017, 0.957], ["Nd", 0.5515, 0.0988, 0.6563], ["O", 0.4086, 0.1458, 0.5168], ["O", 0.4441, 0.2766, 0.6777], ["O", 0.6224, 0.1233, 0.4275], ["Nd", 0.1927, 0.3177, 0.8007], ["Nd", 0.2564, 0.5817, 0.5973], ["O", 0.0239, 0.8397, 0.7977], ["Nd", 0.9768, 0.8981, 0.5124], ["O", 0.413, 0.0332, 0.8903], ["O", 0.3793, 0.3744, 0.9845], ["O", 0.8762, 0.8721, 0.4313], ["O", 0.407, 0.3763, 0.8081], ["Nd", 0.3496, 0.4488, 0.8973], ["O", 0.8683, 0.0252, 0.7489], ["O", 0.1667, 0.0925, 0.8173], ["O", 0.8769, 0.8702, 0.9859], ["Nd", 0.3742, 0.9907, 0.5693], ["O", 0.4794, 0.9555, 0.4552], ["O", 0.5371, 0.518, 0.4588], ["Nd", 0.9772, 0.5201, 0.9138]]}, "structure_after_r2scan": {"lattice_angstrom": [[10.88, 0.0, 0.0], [0.0, 10.88, 0.0], [0.0, 0.0, 32.955]], "sites_fractional": [["Si", 0.9823, 0.971, 0.4136], ["Si", 0.2672, 0.2839, 0.4149], ["Si", 0.0098, 0.5283, 0.4118], ["Si", 0.2217, 0.7328, 0.4125], ["Si", 0.5218, 0.0146, 0.4132], ["Si", 0.724, 0.2308, 0.4155], ["Si", 0.4865, 0.4797, 0.4135], ["Si", 0.7673, 0.7721, 0.4163], ["Si", 0.1217, 0.3815, 0.373], ["Si", 0.371, 0.1272, 0.3748], ["Si", 0.1179, 0.8697, 0.3695], ["Si", 0.3753, 0.627, 0.3741], ["Si", 0.6247, 0.3721, 0.3717], ["Si", 0.8744, 0.1242, 0.3762], ["Si", 0.6307, 0.878, 0.3721], ["Si", 0.8696, 0.6333, 0.3716], ["Si", 0.9991, 0.2489, 0.3324], ["Si", 0.2495, 0.9999, 0.3315], ["Si", 0.9964, 0.7475, 0.3282], ["Si", 0.2508, 0.5019, 0.3308], ["Si", 0.4973, 0.2481, 0.3307], ["Si", 0.7536, 0.0034, 0.3306], ["Si", 0.5014, 0.7511, 0.3317], ["Si", 0.7495, 0.4999, 0.3309], ["Si", 0.125, 0.125, 0.2889], ["Si", 0.375, 0.375, 0.2889], ["Si", 0.125, 0.625, 0.2889], ["Si", 0.375, 0.875, 0.2889], ["Si", 0.625, 0.125, 0.2889], ["Si", 0.875, 0.375, 0.2889], ["Si", 0.625, 0.625, 0.2889], ["Si", 0.875, 0.875, 0.2889], ["Si", 0.0, 0.0, 0.2476], ["Si", 0.25, 0.25, 0.2476], ["Si", 0.0, 0.5, 0.2476], ["Si", 0.25, 0.75, 0.2476], ["Si", 0.5, 0.0, 0.2476], ["Si", 0.75, 0.25, 0.2476], ["Si", 0.5, 0.5, 0.2476], ["Si", 0.75, 0.75, 0.2476], ["Si", 0.125, 0.375, 0.2063], ["Si", 0.375, 0.125, 0.2063], ["Si", 0.125, 0.875, 0.2063], ["Si", 0.375, 0.625, 0.2063], ["Si", 0.625, 0.375, 0.2063], ["Si", 0.875, 0.125, 0.2063], ["Si", 0.625, 0.875, 0.2063], ["Si", 0.875, 0.625, 0.2063], ["Si", 0.0, 0.25, 0.1651], ["Si", 0.25, 0.0, 0.1651], ["Si", 0.0, 0.75, 0.1651], ["Si", 0.25, 0.5, 0.1651], ["Si", 0.5, 0.25, 0.1651], ["Si", 0.75, 0.0, 0.1651], ["Si", 0.5, 0.75, 0.1651], ["Si", 0.75, 0.5, 0.1651], ["Si", 0.125, 0.125, 0.1238], ["Si", 0.375, 0.375, 0.1238], ["Si", 0.125, 0.625, 0.1238], ["Si", 0.375, 0.875, 0.1238], ["Si", 0.625, 0.125, 0.1238], ["Si", 0.875, 0.375, 0.1238], ["Si", 0.625, 0.625, 0.1238], ["Si", 0.875, 0.875, 0.1238], ["Si", 0.0014, 0.9992, 0.0826], ["Si", 0.2475, 0.2515, 0.0819], ["Si", 0.0005, 0.4996, 0.0804], ["Si", 0.2488, 0.7504, 0.0815], ["Si", 0.499, 0.0002, 0.0809], ["Si", 0.7513, 0.2495, 0.0808], ["Si", 0.5043, 0.496, 0.0834], ["Si", 0.749, 0.7511, 0.0822], ["Si", 0.1267, 0.3749, 0.0377], ["Si", 0.3687, 0.1242, 0.0398], ["Si", 0.1237, 0.8765, 0.0391], ["Si", 0.3752, 0.6168, 0.0437], ["Si", 0.6275, 0.3769, 0.0388], ["Si", 0.8812, 0.1249, 0.0402], ["Si", 0.6258, 0.8753, 0.039], ["Si", 0.8712, 0.6264, 0.0399], ["Si", 0.0155, 0.2354, 0.9962], ["Si", 0.2198, 0.0255, 0.9964], ["Si", 0.9796, 0.7667, 0.9991], ["Si", 0.2829, 0.4746, 0.9987], ["Si", 0.4828, 0.2642, 0.0004], ["Si", 0.7817, 0.9785, 0.9992], ["Si", 0.508, 0.7252, 0.0023], ["Si", 0.7237, 0.5316, 0.997], ["Nd", 0.5185, 0.9788, 0.9452], ["Nd", 0.0395, 0.3229, 0.6024], ["O", 0.8457, 0.246, 0.6317], ["O", 0.3269, 0.5682, 0.5073], ["Nd", 0.9865, 0.0367, 0.8096], ["Nd", 0.3827, 0.8251, 0.6712], ["O", 0.1637, 0.5829, 0.879], ["O", 0.7029, 0.7097, 0.455], ["O", 0.4313, 0.7799, 0.9641], ["Nd", 0.8187, 0.0389, 0.5911], ["O", 0.2661, 0.8379, 0.8713], ["Nd", 0.7419, 0.2695, 0.929], ["O", 0.99, 0.2566, 0.7928], ["O", 0.7745, 0.4967, 0.9521], ["O", 0.1926, 0.9591, 0.5311], ["O", 0.9265, 0.8244, 0.658], ["O", 0.4614, 0.5117, 0.5902], ["O", 0.2514, 0.5354, 0.9547], ["Nd", 0.6421, 0.1527, 0.5099], ["O", 0.3802, 0.3793, 0.426], ["Nd", 0.0927, 0.9302, 0.6205], ["O", 0.0923, 0.3225, 0.6789], ["O", 0.6409, 0.1649, 0.5831], ["O", 0.2772, 0.2704, 0.8679], ["O", 0.9417, 0.8594, 0.5768], ["O", 0.0602, 0.009, 0.4534], ["O", 0.7004, 0.5489, 0.8153], ["O", 0.3121, 0.1878, 0.7442], ["O", 0.7424, 0.5636, 0.6296], ["Nd", 0.3353, 0.9698, 0.7652], ["O", 0.1247, 0.6217, 0.4282], ["O", 0.0073, 0.0138, 0.8784], ["O", 0.8604, 0.6843, 0.8769], ["O", 0.8388, 0.4073, 0.8796], ["Nd", 0.495, 0.5552, 0.7903], ["O", 0.9034, 0.4236, 0.5602], ["O", 0.5074, 0.0059, 0.8041], ["O", 0.7206, 0.7878, 0.7472], ["O", 0.9476, 0.6434, 0.7228], ["Nd", 0.5318, 0.1901, 0.8476], ["O", 0.0699, 0.5467, 0.6254], ["O", 0.4831, 0.9826, 0.7121], ["Nd", 0.4849, 0.4968, 0.6635], ["O", 0.5682, 0.3739, 0.8936], ["O", 0.9492, 0.4879, 0.4549], ["Nd", 0.2369, 0.744, 0.9314], ["O", 0.2997, 0.5878, 0.6659], ["O", 0.6928, 0.1485, 0.7049], ["O", 0.8127, 0.0297, 0.5237], ["O", 0.2301, 0.8459, 0.7172], ["Nd", 0.1218, 0.5068, 0.5017], ["Nd", 0.6801, 0.9944, 0.7587], ["Nd", 0.8125, 0.3451, 0.8156], ["O", 0.2184, 0.2453, 0.4592], ["O", 0.2719, 0.8029, 0.4524], ["Nd", 0.4591, 0.7246, 0.4793], ["O", 0.7528, 0.289, 0.4593], ["O", 0.6702, 0.216, 0.7913], ["O", 0.5449, 0.196, 0.9622], ["O", 0.5522, 0.469, 0.7295], ["Nd", 0.0212, 0.8604, 0.7204], ["O", 0.2694, 0.9689, 0.9535], ["O", 0.1211, 0.1326, 0.9819], ["Nd", 0.1933, 0.6857, 0.8164], ["O", 0.0372, 0.1114, 0.5953], ["O", 0.6115, 0.6278, 0.9847], ["Nd", 0.7658, 0.7082, 0.6842], ["Nd", 0.2715, 0.0415, 0.4734], ["O", 0.3829, 0.7515, 0.7926], ["O", 0.623, 0.363, 0.5271], ["O", 0.2042, 0.4022, 0.559], ["O", 0.6188, 0.837, 0.9015], ["O", 0.4768, 0.8073, 0.541], ["Nd", 0.2151, 0.0617, 0.8841], ["Nd", 0.9158, 0.6422, 0.5867], ["O", 0.4631, 0.6075, 0.8642], ["Nd", 0.7449, 0.5025, 0.4875], ["Nd", 0.8415, 0.7211, 0.7995], ["Nd", 0.721, 0.3791, 0.5908], ["O", 0.7203, 0.1394, 0.8771], ["O", 0.2742, 0.8077, 0.6087], ["Nd", 0.915, 0.1818, 0.6971], ["O", 0.7349, 0.0342, 0.956], ["O", 0.5495, 0.6993, 0.6619], ["Nd", 0.471, 0.8449, 0.8514], ["O", 0.0511, 0.6699, 0.5319], ["O", 0.7951, 0.9141, 0.8218], ["Nd", 0.8141, 0.9274, 0.8919], ["O", 0.0776, 0.0475, 0.6819], ["O", 0.6495, 0.9107, 0.6183], ["O", 0.7328, 0.6221, 0.5453], ["O", 0.1993, 0.508, 0.7732], ["Nd", 0.6688, 0.573, 0.887], ["O", 0.3557, 0.0344, 0.6349], ["O", 0.0372, 0.7077, 0.9578], ["Nd", 0.4084, 0.3855, 0.53], ["Nd", 0.599, 0.7132, 0.5894], ["Nd", 0.5229, 0.2669, 0.7405], ["Nd", 0.2547, 0.1772, 0.6788], ["Nd", 0.116, 0.5296, 0.6992], ["O", 0.949, 0.296, 0.9577], ["Nd", 0.5676, 0.0944, 0.6506], ["O", 0.4186, 0.1397, 0.5206], ["O", 0.4525, 0.2766, 0.6704], ["O", 0.6214, 0.1217, 0.4288], ["Nd", 0.2172, 0.2982, 0.7977], ["Nd", 0.2545, 0.6004, 0.5938], ["O", 0.0386, 0.8143, 0.7927], ["Nd", 0.9927, 0.8891, 0.5119], ["O", 0.4358, 0.0352, 0.8867], ["O", 0.3831, 0.3682, 0.9826], ["O", 0.8803, 0.8677, 0.432], ["O", 0.4369, 0.3548, 0.8032], ["Nd", 0.3602, 0.4408, 0.8961], ["O", 0.897, 0.0206, 0.744], ["O", 0.1986, 0.068, 0.8128], ["O", 0.8786, 0.8705, 0.9832], ["Nd", 0.3729, 0.9726, 0.5671], ["O", 0.4718, 0.9517, 0.4545], ["O", 0.5421, 0.524, 0.457], ["Nd", 0.9758, 0.5398, 0.9115]]}, "definitions": "The barrier for holes is the channel's valence edge less the insulator's, and that for electrons is the insulator's conduction edge less the channel's. By our own rule, the glass's valence edge passes over one filled level for every 20 anions, which in oxides usually puts it 0.2 to 0.7 eV under the highest, and with nitrogen can put it further. Its conduction edge passes over up to as many empty levels that are spread over fewer than ten atoms.", "run_times": ["r²SCAN and HSE06 on the channel's crystal in our DFT code (8 atoms): 26 s on 16 vCPUs (Intel Xeon).", "melt, quench and vibrations of the glass with PET-MAD, 6 runs (95 atoms): 1,860 to 2,078 s each on 4 vCPUs (AMD EPYC).", "r²SCAN relaxation of the glass in our DFT code, 6 runs (95 atoms): 143 to 691 s each on 16 vCPUs (AMD EPYC, Intel Xeon).", "levels of the glass in our DFT code, once with HSE06 and twice with dielectric-dependent PBE0, 6 runs (95 atoms): 255 to 420 s each on 16 vCPUs (AMD EPYC, Intel Xeon).", "melt and quench of the insulator on the channel with PET-MAD, 10 runs (209 atoms): 491 to 1,402 s each on 16 vCPUs (AMD EPYC, Intel Xeon).", "r²SCAN relaxation of the stack in our DFT code, 10 runs (209 atoms): 142 to 438 s each on 16 vCPUs (AMD EPYC, Intel Xeon)."]}